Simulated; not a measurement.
{"formula": "K2Si2O5", "space_group": "Cc", "property": "point defect", "of": {"defect": "F on O's site", "site": ["O", "4a", 0.4004, 0.0818, 0.2235]}, "method": {"name": "HSE06 supercell at one k-point, with the atoms held where r²SCAN left them after a search in PBEsol, and corrected for its size", "program": "VASP 6.6.1, with our DFT code for the band gap and the permittivities, and pydefect 0.10.1 for the correction"}, "notes": ["Charges from +1 to −1 were calculated, in a supercell of 54 atoms whose images lie 10.0 Å apart. There, at one mean-value k-point, away from Γ, VASP relaxed 13 defect structures with PBEsol, and then, with r²SCAN, the best at each charge that the defect held. A relaxation stops, often at its first step in the second functional, once it is predicted to gain under 4 meV more in the first or 8 meV in the second, and that gain is counted. One that runs out of steps may have up to 50 meV left. The size correction (after Kumagai and Oba) uses a static permittivity of 5.5 to 7.3 by axis. Of three sites it is on the one that is lowest at a charge of +1, by 1.76 and 1.81 eV in PBEsol. Its other charges were started only there, and on another site its levels may differ. Of the 15 sites that O has, only three were calculated.", "The remaining notes are on the crystal's structure and ground state.", "The gap in r²SCAN is typically 20 to 30% too narrow, by our tests."], "caution": "Some of these results are doubtful; see the notes after them.", "values": {"host_band_gap_eV": 6.17, "stable_charges": [1, -1], "transition_levels": [{"charges": "+1/-1", "above_valence_band_eV": 4.91, "below_conduction_band_eV": 1.26}]}, "structure": {"cell": {"a": 16.445, "b": 11.258, "c": 9.958, "beta": 116.19}, "sites": [["K", "4a", 0, 0.015, 0], ["K", "4a", 0.0221, 0.2366, 0.7626], ["K", "4a", 0.0611, 0.4768, 0.9441], ["K", "4a", 0.1587, 0.2236, 0.6012], ["K", "4a", 0.3106, 0.2318, -0.0035], ["K", "4a", 0.363, 0.2413, 0.4082], ["Si", "4a", 0.1046, 0.2713, 0.2158], ["Si", "4a", 0.2007, 0.0269, 0.3541], ["Si", "4a", 0.2205, 0.4839, 0.8026], ["Si", "4a", 0.3284, 0.0175, 0.7001], ["Si", "4a", 0.3416, 0.4823, 0.6433], ["Si", "4a", 0.446, 0.2525, 0.8028], ["O", "4a", 0.0404, 0.298, 0.3023], ["O", "4a", 0.047, 0.2432, 0.0455], ["O", "4a", 0.1199, 0.058, 0.7625], ["O", "4a", 0.1614, 0.3804, 0.8191], ["O", "4a", 0.1658, 0.3915, 0.2402], ["O", "4a", 0.1791, 0.1705, 0.3202], ["O", "4a", 0.2374, 0.015, 0.5372], ["O", "4a", 0.2557, 0.4411, 0.677], ["O", "4a", 0.2907, 0.0039, 0.828], ["O", "4a", 0.3086, 0.4815, 0.4605], ["O", "4a", 0.3647, 0.1558, 0.7126], ["O", "4a", 0.3818, 0.3959, 0.22], ["O", "4a", 0.4004, 0.0818, 0.2235], ["O", "4a", 0.4155, 0.3716, 0.6954], ["O", "4a", 0.4641, 0.2762, 0.9689]], "relaxed_in": "r²SCAN", "starting_structure": "a measured one from the Crystallography Open Database"}, "ground_state": {"method": "r²SCAN", "program": "our DFT code", "energy_above_hull_meV_per_atom": 0, "magnetic_order": "none"}, "notes_on_the_results": {"notes": ["VASP then ran HSE06 on three of the defect's structures and on the perfect cell, with the atoms held. Those are the states that were stable in r²SCAN or might become so, and the hybrid hasn't tested any other charge. The valence-band top is the perfect cell's highest level, moved by r²SCAN's step from its k-point to the true top, and the gap of 6.2 eV is HSE06's by our DFT code.", "As the Fermi level rises through the gap, the defect's charge goes from +1 to −1. (+1/−1) lies 4.91 eV above the valence-band top and 1.26 eV below the conduction-band bottom. It takes more than one electron at once (negative U), and there the charge 0 lies 0.57 eV higher.", "Counting from the valence-band top, the study from r²SCAN's energies, in the same gap, has (+1/0) at 4.27 eV; (0/−1) unsettled at 5.42 eV. That study's energy at a charge of 0 isn't plain r²SCAN's, whose self-interaction tends to spread a carrier. The trapped electron's energy is taken from its orbital, as calculated in the same structure without that carrier. Not all of that study's levels are settled.", "At a charge of +1, it has 1 Si at 1.63 Å, where O had 1 Si at 1.57 Å, and lies 0.3 Å off the site. At a charge of −1, it has 4 K at 2.58 to 2.85 Å and 1 O at 3.14 Å, where O had 1 Si at 1.57 Å and 3 K at 2.67 to 2.76 Å (of which 1 Si is now 3.16 Å away), and lies 2.0 Å off the site, and 2 O atoms have moved 0.7 Å off their sites.", "With self-interaction taken out, the study in r²SCAN traps an electron 1.90 eV from the conduction-band bottom, at a charge of 0. Methods can differ by half an eV or more on such a carrier, even on one structure.", "At a charge of −1 it has moved so far that it is really an interstitial beside a vacancy. Only the nearest neighbours are listed, so longer bonds may be left out.", "HSE06 often makes so wide a gap too narrow, by a few tenths of an eV or, in the widest, by over 2 eV, so levels may lie further from one edge or both than is given, and one just inside the true gap may be missed.", "Another form of this crystal is 4 meV per atom lower, so this one may be unstable to a distortion that this supercell can't hold."], "on_the_method": {"known_error": "Twenty donors' levels were 0.13 eV from measured ones on average, but the eight deeper than 0.1 eV were 0.3 off and the worst 1.2."}}, "run_times": {"this_property": ["Our DFT code, r²SCAN single point (54 atoms, 12 k-points): 25 s on 16 vCPUs (Intel Xeon).", "Our DFT code, HSE06 single point (54 atoms, 9 k-points): 2.9 min on 32 vCPUs (Intel Xeon).", "Our DFT code, r²SCAN single point with band energies (54 atoms, 3×3×3 k-mesh, bands at 4 k-points): 20 s on 16 vCPUs (Intel Xeon).", "Our DFT code, r²SCAN DFPT Γ-point phonons, permittivity and Born charges with their ground state (54 atoms, 12 k-points, further k-points of its own for the field's response): 6.5 min on 16 vCPUs (Intel Xeon).", "pydefect, finite-size charge corrections, 17 runs: 2 to 3 s each on 4 vCPUs, summing to 39 s.", "Its runs, timed or not, include those on the perfect crystal, and the semilocal search for the defect's structures."]}}